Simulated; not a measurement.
{"formula": "Pd4GaBi", "space_group": "Pmna", "property": "optical response and colour of a metal", "method": {"name": "r²SCAN", "program": "dft", "known_error": "In our tests on 21 metals, its reflectance near 633 nm missed the measured one by 4 percentage points in the median, but by 19 to 28 in copper, TiN and AuAl₂, and in an earlier test by 38 in VN."}, "notes": ["The spectrum is that of independent particles, without local fields or spin–orbit coupling. The free electrons' damping isn't calculated, but taken as 0.1 eV. The transitions between bands are smeared by 0.1 eV, and their lifetimes, which would smooth peaks and dips, are left out.", "A reflectance is a flat surface's at normal incidence, and the colour is that of its mirror reflection in daylight. They and ε are means over polarisations. The film is free-standing and has that mean ε, and the sunlight is AM1.5G. The sphere is far smaller than the wavelength, and a value for a range is a mean over photon energy.", "The lowest plasmon is taken as the first energy at which ε₁ rises through zero with an ε₂ under 2, or under 5 if that zero is sharp."], "values": {"unscreened_plasma_energy_of_free_electrons_eV": 4.39, "least_unscreened_plasma_energy_over_polarisations_eV": 4.19, "polarisation_of_plasmon_and_onset": "along a", "lowest_plasmon_eV": null, "interband_onset_eV": null, "reflectance_percent": {"450 nm": 54, "550 nm": 58, "633 nm": 59, "650 nm": 60}, "permittivity_at_633_nm": {"ε1": -5.5, "ε2": 18}, "interband_ε2": {"0.5 eV": 87, "0.75 eV": 72, "1 eV": 45, "1.25 eV": 30, "1.5 eV": 22, "2 eV": 18, "3 eV": 11, "5 eV": 7.0}, "plasmonic_quality_−ε1/ε2_at_633_nm": 0.31, "colour_CIELAB": {"L*": 80, "a*": 0, "b*": 3, "C*": 3}, "sunlight_absorbed_by_an_opaque_piece_percent": 35, "daylight_through_a_10_nm_film_percent": 25, "width_of_hyperbolic_range_eV": 0.0, "absorption_of_a_small_sphere_in_water_um2_per_um3": {"400 to 700 nm": 18, "700 to 1350 nm": 4.8}, "mean_interband_ε2_from_800_to_2500_nm": 48}, "structure": {"cell": {"a": 4.636, "b": 8.199, "c": 5.45}, "sites": [["Pd", "4h", 0, 0.1536, 0.3985], ["Pd", "4h", 0, 0.3015, 0.9152], ["Ga", "2a", 0, 0, 0], ["Bi", "2c", 0.5, 0.5, 0]], "relaxed_in": "r²SCAN", "starting_structure": "a calculated one from the Alexandria database"}, "ground_state": {"method": "r²SCAN", "program": "dft", "energy_above_hull_meV_per_atom": 96, "magnetic_order": "none"}, "notes_on_the_results": {"notes": ["The free electrons' plasma energy is 4.39 eV (4.7 along a, 4.2 along b and 4.2 along c). The plasmon is given for light polarised along a, where the crystal conducts best. That polarisation's ε₁ first rises through zero at 9.89 eV, but with an ε₂ of 2.4 that is too damped to count as a plasmon. With such a loss a zero counts only if its width is under a fifth of its energy, and this one's width is 8.25 eV. That polarisation has no plasmon up to 24 eV.", "For light polarised along a, the ε₂ of the transitions between bands is already over 1 at 0.3 eV, the lowest energy that is looked at, so no onset is given.", "At 633 nm, depending on the polarisation, it reflects 60% along a, 63% along b and 53% along c, a contrast of 9 points by the unrounded values.", "The absorption of a small sphere of it in water has no strong, clear peak between 0.5 and 5 eV, but rises to 70 μm² per μm³ by 5 eV. The sphere's plasmon needs ε₁ near −3.5 and a small ε₂."]}, "run_times": {"this_property": ["r²SCAN single point with independent-particle optics (12 atoms, 280 k-points, 140-point k-mesh for the optics, 204 bands, k·p interpolation between the k-points): 5.1 min on 4 vCPUs (Intel Xeon)."]}}